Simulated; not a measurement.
{"formula": "Au5Bi2", "space_group": "C2/m", "property": "orbital make-up of the electronic states", "method": {"name": "r²SCAN, with Löwdin's projections of the states", "program": "our DFT code", "known_error": "In our tests on 61 crystals, our DFT code and VASP agreed within 0.05 eV on a centre and 1 point on a share nine times in ten, but another choice of orbitals often changes a share by 10 to 60% of itself, and typically moves a centre by 0.1 eV, or by 0.3 for an early metal's d and 0.7 for a metal's p."}, "notes": ["Our DFT code projects the states on free atoms' orbitals, made orthogonal by Löwdin's method, and our own script averages over energy, so counts and shares are approximate.", "A shell's centre is the mean energy of the middle 80% of its filled states, over all its element's atoms, and its marks are the means around their 10% and 90% points. Its count includes its share of the bonds, so a formally empty shell has one too.", "Energies are from the Fermi level, and states are counted down to −12 eV, or −17 for Bi 6s and Bi 6p. A shell may have gaps between its marks, so its centre is a mean and needn't be a level. Weight in a distant band can pull a mark far out, and the centre too.", "Densities of states are of both spins, and are converged to about 5%, except beside narrow peaks and in dips. Those at the Fermi level are averaged over about 0.1 eV, so beside a steep edge they take in its tail.", "The rest of the states lies in shells that aren't named, such as most elements' outer s, or in no orbital, as between the atoms. Most metals' empty p shells aren't projected on, so their neighbours' counts and shares take in part of that weight.", "These states are calculated without spin–orbit coupling, which would split Au 5d and Bi 6p."], "structure": {"cell": {"a": 14.231, "b": 5.824, "c": 8.017, "beta": 113.97}, "sites": [["Au", "4g", 0, 0.2419, 0], ["Au", "4i", 0.1341, 0, 0.8666], ["Au", "4i", 0.3493, 0, 0.5513], ["Au", "8j", 0.2111, 0.2477, 0.2016], ["Bi", "4i", 0.1197, 0, 0.4838], ["Bi", "4i", 0.4273, 0, 0.2444]], "relaxed_in": "r²SCAN", "starting_structure": "a calculated one, made by putting other elements into a structure from the Materials Project or the Crystallography Open Database and relaxing it with the learned potential PET-OMat"}, "values": {"filled_shells": {"Au 5d": {"electrons_per_atom": 9.7, "centre_eV": -4.39, "lower_mark_eV": -6.0, "upper_mark_eV": -2.7}, "Bi 6s": {"electrons_per_atom": 2.0, "centre_eV": -11.06, "lower_mark_eV": -12.5, "upper_mark_eV": -4.1}, "Bi 6p": {"electrons_per_atom": 3.2, "centre_eV": -3.56, "lower_mark_eV": -6.7, "upper_mark_eV": -0.6}}, "states_at_the_fermi_level_per_eV_per_atom": 0.33, "mean_states_per_eV_per_atom_in_ranges_from_the_fermi_level": {"−1.5 to 0 eV": 0.35, "−0.3 to 0 eV": 0.32, "0 to 0.3 eV": 0.35, "0 to 1.5 eV": 0.34}, "shares_at_the_fermi_level_percent": {"Bi 6p": 48, "Au 5d": 17, "Bi 6s": 2, "the rest": 33}, "states_at_the_fermi_level_per_eV_per_atom_of_its_element": {"Au 5d": 0.081, "Bi 6s": 0.02, "Bi 6p": 0.56}}, "ground_state": {"method": "r²SCAN", "program": "our DFT code", "energy_above_hull_meV_per_atom": 59, "magnetic_order": "none"}, "notes_on_the_results": {"notes": ["Within 1.5 eV of the Fermi level the density of states, per eV and atom and averaged over about 0.1 eV, is highest (0.43) at the lower end of that range. Within 1.5 eV of the Fermi level it is lowest (0.30) at +0.65 eV."]}, "run_times": {"this_property": ["Our DFT code, r²SCAN single point with density of states (14 atoms, 245 k-points, 1,521-point k-mesh for the density of states): 3.1 min on 16 vCPUs (Intel Xeon)."]}}